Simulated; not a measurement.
{"formula": "BaO", "space_group": "P6_3/mmc", "property": "elastic stiffness", "method": {"name": "r²SCAN, from the stresses under strains of about 1% with the atoms relaxed, at 0 K", "program": "dft", "known_error": "In our tests of r²SCAN on semiconductors and insulators without moments, the bulk modulus was typically 6% from the measured one (167 crystals), and the shear modulus 4%, mostly too high (57)."}, "notes": ["The constants are the independent ones, in Voigt's notation, with x along a and y in the plane of a and b.", "The first three moduli are a polycrystal's, as Hill's means of Reuss's and Voigt's bounds, and they give the sound speeds and the Debye temperature. The hydrostatic bulk modulus is a single crystal's, in the limit of zero pressure. The minimum conductivity is Cahill's estimate of what vibrations alone would carry in the same solid fully disordered, at high temperature, and isn't the crystal's.", "An elastically stable crystal can still have unstable vibrations.", "The remaining notes are on the crystal's structure and ground state.", "A real form can lie above another if it is made at high pressure or temperature. DFT can also misrank two forms, as r²SCAN puts rutile above anatase, and hcp Co above bcc.", "The gap in r²SCAN is typically 20 to 30% too narrow, by our tests."], "values": {"bulk_modulus_GPa": 74.5, "shear_modulus_GPa": 29.7, "young_modulus_GPa": 78.7, "poisson_ratio": 0.32, "elastically_stable": true, "elastic_constants_GPa": {"C11": 114, "C12": 65.6, "C13": 35.4, "C33": 171, "C44": 23.8}, "density_g_per_cm3": 6.2, "hydrostatic_bulk_modulus_GPa": 74.3, "bulk_modulus_bounds_GPa": [74.3, 74.8], "shear_modulus_bounds_GPa": [27.5, 32.0], "universal_anisotropy_index": 0.82, "bulk_over_shear_modulus": 2.51, "young_moduli_along_x_y_z_GPa": [75.4, 75.4, 157], "linear_compressibilities_along_x_y_z_per_TPa": [4.8, 4.8, 3.86], "longitudinal_sound_speed_km_per_s": 4.29, "transverse_sound_speed_km_per_s": 2.19, "mean_sound_speed_km_per_s": 2.45, "debye_temperature_K": 267, "minimum_lattice_thermal_conductivity_W_per_m_K": 0.64}, "measured": ["Measured on BaO (NaCl structure, Fm-3m): Debye temperature 291 K (from elastic constants, from measured elastic constants).", "Measured on BaO (Fm-3m): Debye temperature 320 K.", "Measured on BaO (rock salt, Fm-3m): Debye temperature 370 K (calorimetric, from very high temperature heat capacity).", "Measured on BaO (rock salt, Fm-3m): Poisson's ratio 0.282 (280 K, adiabatic, Hill average of single-crystal constants, ultrasonic pulse).", "Measured on BaO (rock salt, Fm-3m): Poisson's ratio 0.297 (298 K, adiabatic, Hill average of single-crystal constants, ultrasonic pulse).", "Measured on BaO (Fm-3m): bulk modulus 74.06 GPa (298 K, isothermal).", "Measured on BaO (NaCl type, Fm-3m): bulk modulus 69 GPa (mean cation polyhedral modulus, equals crystal's by symmetry).", "Measured on BaO (Fm-3m): bulk modulus 75.4 GPa.", "Measured on BaO (Fm-3m): density 5.992 g/cm³.", "Measured on BaO (halite, Fm-3m): density 6.09 g/cm³ (calculated from molar volume).", "Measured on BaO (cubic, Fm-3m): density 5.992 g/cm³ (single crystal, 298 K).", "Measured on BaO (rock salt, Fm-3m): longitudinal speed of sound 4.489 km/s (280 K, adiabatic, Hill average of single-crystal constants, ultrasonic pulse).", "Measured on BaO (rock salt, Fm-3m): shear modulus 36.79 GPa (296 K, adiabatic, Hill average of single-crystal constants, ultrasonic pulse).", "Measured on BaO (Fm-3m): shear modulus 36.7 GPa.", "Measured on BaO (Fm-3m): shear modulus 36 GPa (298 K).", "Measured on BaO (rock salt, Fm-3m): transverse speed of sound 2.473 km/s (280 K, adiabatic, Hill average of single-crystal constants, ultrasonic pulse)."], "structure": {"cell": {"a": 3.787, "c": 6.617}, "sites": [["Ba", "2c", "1/3", "2/3", 0.25], ["O", "2a", 0, 0, 0]], "relaxed_in": "r²SCAN", "starting_structure": "a calculated one from the Materials Project"}, "ground_state": {"method": "r²SCAN", "program": "dft", "energy_above_hull_meV_per_atom": 15, "magnetic_order": "none"}, "notes_on_the_results": {"notes": ["The remaining notes are on the crystal's structure and ground state.", "The crystal lies 15 meV per atom above another structure of this formula, a measured one (COD 9008599) in space group Fm-3m."]}, "run_times": {"this_property": ["r²SCAN relaxation in a fixed cell for the elastic constants, 4 runs (4 atoms, 320 k-points): from 4 s (1 step) to 20 s (3 steps) on 4 vCPUs, summing to 42 s."]}}